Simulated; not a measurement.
{"property": "hyperfine couplings of a paramagnetic defect, as ESR and ENDOR would see them", "host": "rutile SnO₂", "formula": "SnO2", "defect": "Y on a site of Sn", "symbol": "Y_Sn", "charge": 1, "spin_S": "1", "method": "Every coupling is calculated by DFT, and not measured, in the plane-wave PAW program VASP 6.6.1 (a patched build), with the tensors as in Szász, Hornos, Marsman and Gali (Phys. Rev. B 88, 075202). Each is under its method's name: the screened hybrid HSE06; DD-PBE0, an unscreened hybrid with a share of 1/ε∞ = 0.243 of exact exchange (with ε∞ from r²SCAN in our DFT code); the meta-GGA r²SCAN; or the GGA PBEsol. With less exact exchange a trapped carrier tends to spread further. The cell has 120 sites, on r²SCAN's lattice from our DFT code, with the Γ point alone, a cutoff of 400 eV and the PAW files O, Sn_d_GW and Y_sv. The starting structure and the spin came from an earlier search over sites, shapes and spins, in r²SCAN and HSE06 in our DFT code. HSE06 relaxed it at that spin, aiming at forces under 0.05 eV/Å. Each method was then made self-consistent at that one structure and spin, from HSE06's orbitals. The contact term includes VASP's perturbative term for the core's polarisation at O, which VASP finds with a GGA's potential in every method. It leaves out the frozen core's polarisation at Sn and Y. No zero-field splitting is given, since this method can't give one for spins on heavier atoms or on separate anions. The calculation is scalar-relativistic, with no spin–orbit coupling, and so has no g shift and no orbital term. It has no vibrations either. Nuclear spins, moments and abundances are from EasySpin's table, after Stone (IAEA INDC(NDS)-0658 and 0650).", "lab_check": "For nuclei other than transition-metal guests' own, the method passed its check against 73 measured couplings of 45 centres: HSE06's median error in a coupling's size was 7%, with 65 within 30%. DD-PBE0's was 7%, r²SCAN's 10% and PBEsol's 19%. HSE06's median error in 16 measured quadrupole couplings' sizes was 8%, and 58 of 71 centres had the point group of their source's model. Signs weren't checked, and many of the measured values were read from abstracts or from others' tables. Another 8 measured centres have no finished calculation.", "known_error": "In tests in HSE06 on a few centres, the largest coupling of the atom with the most spin changed by up to 7% in a cell twice as large (5 centres, in SiC, AlN, Si₃N₄ and HfO₂), by up to 3% with a higher cutoff and finer grids (9 centres), and by under 1% when relaxed further (10). In the first two of those tests, weaker couplings changed by up to 11% and 6%. All of those were at the Γ point. For five more centres in smaller cells of InGaZnO₄, In₂O₃ and ZnO, three of them at a mean-value point, the higher cutoff and finer grids changed none by over 4%. In narrower gaps the spin reaches further, and the errors are larger: for Se⁺ in Si, in PBEsol, 512 sites on a mesh changed the nearest Si's coupling by about 20%, and a weaker one by over a factor of two. Each PAW file was tested on a few small radicals or free ions, against all-electron X2C in PySCF in the same functional, with the coupling's operator by our own code. Each isotope below has VASP's error in a for the worst test with s-like spin, and for the worst with pure p or d spin, whose a comes from polarisation alone, where there was such a test. Those errors are percentages of the all-electron HSE06 value, and a positive one lies on the side away from zero. With p or d spin, much of r²SCAN's and PBEsol's difference from HSE06 in a is this error in the core's treatment, so b and the atoms' spins compare the functionals more fairly. The field gradients weren't tested in that way. Quadrupole couplings of B, Zn, Ga, Ge and In may be somewhat off. Searching 47 defects again, with three times the random moves, found a state that was over 0.1 eV lower at 5 of their 154 stable charges (3%), all in oxides.", "definitions": "Couplings are for H = S·A·I, with the state's whole spin S, and include the sign of the isotope's magnetic moment. The isotropic part a is the contact term. The axial part b is half of the dipolar principal value of largest size, so an axial tensor has a + 2b along its axis and a − b across it. At g = 2, 28.0 MHz splits a line by 1 mT. Vzz is the electric field gradient's principal value of largest size, and η is |Vxx − Vyy|/|Vzz|. In the methods other than HSE06, b and Vzz are from the principal values whose axes lie nearest to HSE06's. An atom's spin is the net spin, in electrons, of all the space that is nearer to it than to any other atom, so a vacancy's is shared among its neighbours. The parts by angular momentum are those within its PAW sphere, which misses much of a diffuse orbital and can take in some of a neighbour's. Places are in Å from the defect's middle. They and the axes are in the Cartesian frame of the primitive cell below. A small v is a vacancy.", "notes": ["In PBEsol a level is partly filled, or a filled one lies above an empty one, so there the state isn't a gapped ground state at this spin."], "structure_in_HSE06": {"in_words": "One Y lies 0.35 Å from a 6-fold site of Sn, with 6 O at 2.12 to 2.40 Å.", "atoms_as_element_x_y_z_spin": ["Y 0.00 0.00 0.00 -0.01", "O 0.76 -0.75 1.83 0.00", "O 0.76 -0.75 -1.83 0.00", "O -1.79 -1.24 0.00 0.03", "O 1.22 1.81 0.00 0.03", "O -1.20 1.20 1.70 0.89", "O -1.20 1.20 -1.70 0.89"]}, "spin_on_all_atoms_by_element": {"HSE06": {"O": 2.04, "Sn": -0.03, "Y": -0.01}, "DD-PBE0": {"O": 2.04, "Sn": -0.03, "Y": -0.01}, "r²SCAN": {"O": 2.06, "Sn": -0.04, "Y": -0.01}, "PBEsol": {"O": 2.06, "Sn": -0.05, "Y": -0.01}}, "isotopes": {"⁸⁹Y": {"I": "1/2", "γ/2π_MHz/T": -2.095, "natural_abundance_percent": 100.0, "tests_on_radicals": {"with pure d spin": "none", "with s-like spin": {"all_electron_a_in_HSE06_MHz": -782, "VASP's_error_percent": {"HSE06": 3, "r²SCAN": 4, "PBEsol": 3}}, "VASP's_error_in_b_in_HSE06_percent": 8}}, "¹⁷O": {"I": "5/2", "γ/2π_MHz/T": -5.774, "Q_barn": -0.0256, "natural_abundance_percent": 0.038, "tests_on_radicals": {"with s-like spin": {"all_electron_a_in_HSE06_MHz": -275, "VASP's_error_percent": {"HSE06": 3, "r²SCAN": 15, "PBEsol": 6}}, "with pure p spin": {"all_electron_a_in_HSE06_MHz": -58.8, "VASP's_error_percent": {"HSE06": 5, "r²SCAN": 69, "PBEsol": 19}}, "VASP's_error_in_b_in_HSE06_percent": 2}}, "¹¹⁹Sn": {"I": "1/2", "γ/2π_MHz/T": -15.966, "natural_abundance_percent": 8.59, "tests_on_radicals": {"with s-like spin": {"all_electron_a_in_HSE06_MHz": -4108, "VASP's_error_percent": {"HSE06": -2, "r²SCAN": -3, "PBEsol": 4}}, "with pure p spin": {"all_electron_a_in_HSE06_MHz": -1134, "VASP's_error_percent": {"HSE06": -9, "r²SCAN": -22, "PBEsol": 8}}, "VASP's_error_in_b_in_HSE06_percent": 0}}}, "about_the_shells": "No symmetry was imposed on the runs. The approximate point group has those of the crystal's operations that keep the nearby atoms within 0.07 Å (0.2 Å in a flexible network, if its bonds match), and the main spins and their couplings within 15%, in HSE06 or on a mesh if one was run. Spins and tensors are averaged over it, since the supercell and its k-point often have less symmetry than the defect. Where they split like nuclei by more than that, the group found is too low. A shell is the nuclei of one element that lie about as far from the defect's middle and whose principal values match within about 5% of the largest, by symmetry or by chance. Its values are their mean, and its place, neighbours and axis are those of one of them. Only the defect's own atoms, those with the most spin and the most strongly coupled are given, and none that lies nearly as close to the defect's image in the next cell. The values are for one frozen structure, whose spin can be gathered on fewer atoms than ESR finds. A real centre that hops or tunnels between like distortions shows their average, and one on another of the host's sites may differ.", "approximate_point_group": "C2v", "shells": [{"nucleus": "⁸⁹Y", "count": 1, "role": "the defect's own", "place_Å": "0.00 0.00 0.00", "from_the_nearest_atom_with_the_most_spin_Å": 2.4, "neighbours": "6 O at 2.12 to 2.40 Å", "spin_on_each_atom": {"HSE06": -0.011, "DD-PBE0": -0.011, "r²SCAN": -0.013, "PBEsol": -0.01}, "spin_in_its_sphere_in_HSE06": {"s": -0.002, "p": -0.009, "d": -0.013}, "isotropic_a_MHz": {"HSE06": 4.38, "DD-PBE0": 4.38, "r²SCAN": 4.3, "PBEsol": 2.92}, "axial_b_MHz": {"HSE06": -0.02, "DD-PBE0": -0.02, "r²SCAN": -0.04, "PBEsol": -0.01}, "principal_values_in_HSE06_MHz": [4.42, 4.4, 4.34]}, {"nucleus": "¹⁷O", "count": 2, "role": "the one with the most spin in HSE06", "place_Å": "-1.20 1.20 1.70", "neighbours": "2 Sn at 2.16 Å and 1 Y at 2.40 Å", "spin_on_each_atom": {"HSE06": 0.894, "DD-PBE0": 0.892, "r²SCAN": 0.741, "PBEsol": 0.526}, "spin_in_its_sphere_in_HSE06": {"s": 0.013, "p": 0.708}, "isotropic_a_MHz": {"HSE06": -25.3, "DD-PBE0": -25.1, "r²SCAN": -43.8, "PBEsol": -9.54}, "core's_part_of_a_in_HSE06_MHz": 56.0, "axial_b_MHz": {"HSE06": -65.3, "DD-PBE0": -65.3, "r²SCAN": -55.0, "PBEsol": -37.6}, "principal_values_in_HSE06_MHz": [-156, 40.7, 39.3], "axis_of_b_in_HSE06": "0.71 0.71 0.00", "quadrupole_coupling_eQVzz/h_MHz": {"HSE06": -14.0, "DD-PBE0": -14.0, "r²SCAN": -10.8, "PBEsol": -5.5}, "η_in_HSE06": 0.42}, {"nucleus": "¹¹⁹Sn", "count": 2, "place_Å": "-2.73 2.73 1.60", "from_the_nearest_atom_with_the_most_spin_Å": 2.16, "neighbours": "6 O at 2.00 to 2.16 Å", "spin_on_each_atom": {"HSE06": -0.006, "DD-PBE0": -0.006, "r²SCAN": -0.007, "PBEsol": -0.006}, "spin_in_its_sphere_in_HSE06": {"s": -0.003, "p": -0.006, "d": -0.003, "f": 0.001}, "isotropic_a_MHz": {"HSE06": 62.1, "DD-PBE0": 62.2, "r²SCAN": 70.7, "PBEsol": 79.1}, "axial_b_MHz": {"HSE06": 2.35, "DD-PBE0": 2.32, "r²SCAN": 2.23, "PBEsol": 1.59}, "principal_values_in_HSE06_MHz": [66.8, 60.8, 58.7], "axis_of_b_in_HSE06": "-0.70 0.70 -0.08"}, {"nucleus": "¹¹⁹Sn", "count": 2, "place_Å": "-0.18 0.18 -3.31", "from_the_nearest_atom_with_the_most_spin_Å": 2.16, "neighbours": "6 O at 1.99 to 2.16 Å", "spin_on_each_atom": {"HSE06": -0.007, "DD-PBE0": -0.007, "r²SCAN": -0.008, "PBEsol": -0.007}, "spin_in_its_sphere_in_HSE06": {"s": -0.003, "p": -0.007, "d": -0.003, "f": 0.001}, "isotropic_a_MHz": {"HSE06": 56.9, "DD-PBE0": 57.1, "r²SCAN": 63.7, "PBEsol": 80.0}, "axial_b_MHz": {"HSE06": 2.8, "DD-PBE0": 2.77, "r²SCAN": 2.68, "PBEsol": 1.96}, "principal_values_in_HSE06_MHz": [62.5, 55.8, 52.3], "axis_of_b_in_HSE06": "-0.55 0.55 0.64"}, {"nucleus": "¹¹⁹Sn", "count": 4, "place_Å": "2.14 2.68 1.59", "from_the_nearest_atom_with_the_most_spin_Å": 3.66, "neighbours": "6 O at 2.04 to 2.09 Å", "spin_on_each_atom": {"HSE06": 0.0, "DD-PBE0": 0.0, "r²SCAN": -0.001, "PBEsol": -0.001}, "isotropic_a_MHz": {"HSE06": 9.42, "DD-PBE0": 9.3, "r²SCAN": 17.8, "PBEsol": 18.4}, "axial_b_MHz": {"HSE06": -0.58, "DD-PBE0": -0.59, "r²SCAN": -0.57, "PBEsol": -0.5}, "principal_values_in_HSE06_MHz": [10.2, 9.83, 8.26], "axis_of_b_in_HSE06": "0.78 0.41 0.47"}, {"nucleus": "¹¹⁹Sn", "count": 4, "place_Å": "2.10 2.66 -4.80", "from_the_nearest_atom_with_the_most_spin_Å": 4.76, "neighbours": "6 O at 2.04 to 2.08 Å", "spin_on_each_atom": {"HSE06": 0.0, "DD-PBE0": 0.0, "r²SCAN": 0.0, "PBEsol": -0.001}, "spin_in_its_sphere_in_HSE06": {"d": 0.001}, "isotropic_a_MHz": {"HSE06": 9.47, "DD-PBE0": 9.34, "r²SCAN": 16.6, "PBEsol": 18.2}, "axial_b_MHz": {"HSE06": -0.5, "DD-PBE0": -0.51, "r²SCAN": -0.32, "PBEsol": -0.14}, "principal_values_in_HSE06_MHz": [10.0, 9.92, 8.48], "axis_of_b_in_HSE06": "-0.55 -0.46 0.69"}, {"nucleus": "¹¹⁹Sn", "count": 2, "place_Å": "-2.64 2.62 -4.80", "from_the_nearest_atom_with_the_most_spin_Å": 3.7, "neighbours": "6 O at 2.06 to 2.07 Å", "spin_on_each_atom": {"HSE06": 0.0, "DD-PBE0": 0.0, "r²SCAN": -0.001, "PBEsol": -0.001}, "isotropic_a_MHz": {"HSE06": 6.17, "DD-PBE0": 6.23, "r²SCAN": 12.0, "PBEsol": 16.9}, "axial_b_MHz": {"HSE06": -0.24, "DD-PBE0": -0.24, "r²SCAN": -0.22, "PBEsol": -0.2}, "principal_values_in_HSE06_MHz": [6.49, 6.32, 5.69], "axis_of_b_in_HSE06": "0.40 -0.40 0.82"}, {"nucleus": "¹⁷O", "count": 2, "place_Å": "1.22 1.81 0.00", "from_the_nearest_atom_with_the_most_spin_Å": 3.01, "neighbours": "2 Sn at 2.04 Å and 1 Y at 2.18 Å", "spin_on_each_atom": {"HSE06": 0.029, "DD-PBE0": 0.029, "r²SCAN": 0.045, "PBEsol": 0.044}, "spin_in_its_sphere_in_HSE06": {"s": 0.001, "p": 0.027}, "isotropic_a_MHz": {"HSE06": -2.53, "DD-PBE0": -2.5, "r²SCAN": -3.42, "PBEsol": -1.02}, "core's_part_of_a_in_HSE06_MHz": 2.19, "axial_b_MHz": {"HSE06": -1.91, "DD-PBE0": -1.93, "r²SCAN": -2.99, "PBEsol": -2.66}, "principal_values_in_HSE06_MHz": [-6.35, -1.57, 0.33], "axis_of_b_in_HSE06": "1.00 -0.07 0.00", "quadrupole_coupling_eQVzz/h_MHz": {"HSE06": 4.7, "DD-PBE0": 4.68, "r²SCAN": 4.33, "PBEsol": 4.3}, "η_in_HSE06": 0.93}], "agreement_between_methods": {"about": "Each is against HSE06. The overlap is 1 − Σ|s − s′|/Σ(|s| + |s′|) over all atoms, and is 1 where their spins are the same. The counts and the mean are over the shells above that have a principal value of 5 MHz or more in HSE06, and the mean is of the changes' sizes, in the principal value whose axis lies nearest to that of HSE06's largest. DD-PBE0 has nearly HSE06's share of exact exchange in this host, so their agreement is little test.", "DD-PBE0": {"overlap_of_the_atoms'_spins": 1.0, "shells_with_the_same_sign_of_a": "7 of 7", "same_strongest_shell": true, "mean_change_in_the_largest_principal_value_percent": 1}, "r²SCAN": {"overlap_of_the_atoms'_spins": 0.85, "shells_with_the_same_sign_of_a": "7 of 7", "same_strongest_shell": true, "mean_change_in_the_largest_principal_value_percent": 45}, "PBEsol": {"overlap_of_the_atoms'_spins": 0.64, "shells_with_the_same_sign_of_a": "7 of 7", "same_strongest_shell": true, "mean_change_in_the_largest_principal_value_percent": 62}}, "host_crystal": {"space_group": "P4_2/mnm", "primitive_cell_Å": ["0.0000 0.0000 3.2007", "4.7596 0.0000 0.0000", "0.0000 4.7596 0.0000"], "supercell_matrix": [[-2, 2, -1], [2, -1, -2], [-2, -2, 1]], "nearest_image_Å": 12.4}, "run_times": ["a rough start in PBEsol or PBEsol+U, an HSE06 relaxation, and the couplings in HSE06 and then in the three other methods, in VASP (120 atoms): 5,051 s on 16 vCPUs (Intel Xeon)."]}